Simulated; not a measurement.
{"formula": "AgTaS3", "space_group": "Cmcm", "property": "point defect", "of": {"defect": "S vacancy", "site": ["S", "8f", 0, 0.3266, 0.5707]}, "method": {"name": "HSE06 supercell at one k-point, with the atoms held where r²SCAN left them after a search in PBEsol, and corrected for its size", "program": "VASP 6.6.1, with our DFT code for the band gap and the permittivities, and pydefect 0.10.1 for the correction", "known_error": "Seven anion vacancies' levels were 0.5 eV from measured ones on average; those tests had no host whose gap r²SCAN closes."}, "notes": ["A shallow level's depth isn't the hybrid's own, since the model takes its mass and permittivity from the study in r²SCAN.", "The values leave out spin–orbit coupling.", "The remaining notes are on the crystal's structure and ground state.", "A real form can lie above another if it is made at high pressure or temperature. DFT can also misrank two forms, as r²SCAN puts rutile above anatase, and hcp Co above bcc.", "r²SCAN puts Cu's and Ag's filled d levels too high, so such a compound's gap is typically 0.6 to 1.1 eV too narrow, and can close."], "caution": "Some of these results are doubtful; see the notes after them.", "values": {"host_band_gap_eV": 0.39, "stable_charges": [2, 1, 0], "further_charges_may_be_stable": true, "transition_levels": [{"charges": "+2/+1", "above_valence_band_eV": 0.28, "below_conduction_band_eV": 0.11, "kind": "shallow donor"}, {"charges": "+1/0", "above_valence_band_eV": 0.36, "below_conduction_band_eV": 0.03, "kind": "shallow donor"}]}, "structure": {"cell": {"a": 3.387, "b": 14.139, "c": 7.781}, "sites": [["Ag", "4a", 0, 0, 0], ["Ta", "4c", 0, 0.2627, 0.25], ["S", "4c", 0, 0.8962, 0.25], ["S", "8f", 0, 0.3266, 0.5707]], "relaxed_in": "r²SCAN", "starting_structure": "a measured one from the Crystallography Open Database"}, "ground_state": {"method": "r²SCAN", "program": "our DFT code", "energy_above_hull_meV_per_atom": 11, "magnetic_order": "none"}, "notes_on_the_results": {"notes": ["Charges from +2 to 0 were calculated, in a supercell of 50 atoms whose images lie 10.3 Å apart. There, at one mean-value k-point, away from Γ, VASP relaxed eight defect structures with PBEsol, and then, with r²SCAN, the best at each charge that the defect held. A relaxation stops, often at its first step in the second functional, once it is predicted to gain under 4 meV more in the first or 8 meV in the second, and that gain is counted. One that runs out of steps may have up to 50 meV left. The size correction (after Kumagai and Oba) uses a static permittivity of 12 to 20 by axis, from our DFT code's perturbation theory with r²SCAN. That functional gives this crystal next to no gap, so the permittivity is a rough one, from a coarse k-mesh that avoids the points of high symmetry, and with the response to a field in HSE06. Of two sites it is on the one that is lowest at a charge of +2, by 1.06 eV in PBEsol. Its other charges were started only there, and on another site its levels may differ.", "VASP then ran HSE06 on two of the defect's structures and on the perfect cell, with the atoms held. Those are the states that were stable in r²SCAN or might become so, and the hybrid hasn't tested any other charge. The valence-band top is the perfect cell's highest level, moved by r²SCAN's step from its k-point to the true top, and the gap of 0.4 eV is HSE06's by our DFT code.", "As the Fermi level rises through the gap, the defect's charge goes from +2 to +1, then 0. (+2/+1) is shallow: no deeper state of its electron was found, and a hydrogen-like model with a calculated band mass of 0.47 free-electron masses binds it by roughly 0.11 eV. (+1/0) is shallow: no deeper state of its electron was found, and a hydrogen-like model with a calculated band mass of 0.47 free-electron masses binds it by roughly 0.027 eV. No negative state was found to be stable in the gap.", "Counting from the valence-band top, the study from r²SCAN's energies, in the same gap, has (+2/+1) shallow, about 0.11 eV from the conduction-band bottom by a hydrogen-like model; (+1/0) shallow, about 0.027 eV from the conduction-band bottom by a hydrogen-like model.", "At a charge of +2, one S atom nearby moves 1.4 Å, to lie between two empty sites, and then has 2 Ta at 2.41 Å.", "In HSE06 some of the charge is in a band at a charge of +1, so that state is left out.", "No run was made at a negative charge, since the search stops where PBEsol shows no level of the defect's own for more electrons, so such a state isn't ruled out.", "These further numbers aren't settled. A state at a charge of +1 isn't counted, since some of the charge is in a band. If it is counted, then by HSE06's own states, at +2 and +1, (+2/+1) lies 0.09 eV inside the conduction band. The energy of so spread an electron depends on the cell. At its one k-point, the perfect crystal's lowest empty level lies 0.53 eV above the conduction-band bottom, and the electron gains up to 0.14 eV by exchange with itself.", "With so narrow a gap in r²SCAN the bands are far from parabolic, so the band mass is rough, and so is a shallow level's depth. Only the nearest neighbours are listed, so longer bonds may be left out.", "In r²SCAN the crystal's bands meet or nearly do, so its step to the valence-band top is rough.", "The remaining notes are on the crystal's structure and ground state.", "The crystal lies 11 meV per atom above another structure of this formula, one from our own calculations in space group P-1."]}, "run_times": {"this_property": ["Our DFT code, r²SCAN single point (10 atoms, 60 k-points): 10 s on 4 vCPUs (Intel Xeon).", "Our DFT code, HSE06 single point with band energies, 2 runs (10 atoms, 80 k-points): 31 s (bands at 1 k-point) and 58 s (bands at 6 k-points) on 16 vCPUs (AMD EPYC).", "Our DFT code, HSE06 single point (10 atoms, 80 k-points): 23 s on 16 vCPUs (AMD EPYC).", "Our DFT code, r²SCAN single point with band energies (10 atoms, 108 k-points, bands at 4 k-points): 14 s on 4 vCPUs (Intel Xeon).", "Our DFT code, r²SCAN DFPT permittivity and Born charges with their ground state, stopped by an error (10 atoms, 60 k-points): 3.4 min on 16 vCPUs (Intel Xeon).", "Our DFT code, HSE06 DFPT permittivity and Born charges with their ground state (10 atoms, 60 k-points): 7.6 min on 32 vCPUs (AMD EPYC).", "Our DFT code, r²SCAN DFPT Γ-point phonons with their ground state (10 atoms, 60 k-points): 8.9 min on 16 vCPUs (Intel Xeon).", "pydefect, finite-size charge corrections, 9 runs: 2 to 3 s each on 4 vCPUs, summing to 20 s.", "Its runs, timed or not, include those on the perfect crystal, and the semilocal search for the defect's structures."]}}